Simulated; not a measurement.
{"formula": "Ba2Ag3Zn4Sn", "space_group": "P-4m2", "property": "Mössbauer parameters", "of": {"nucleus": "119Sn"}, "method": {"name": "r²SCAN", "program": "dft", "known_error": "In our tests its isomer shifts missed 27 measured ones by 0.12 mm/s on average, and its splittings were typically a quarter off, and too large for tin(II)."}, "notes": ["The parameters are for atoms at rest. Velocities are for the γ ray of 23.87 keV. The splitting has the sign of eQVzz, for the excited level's tabulated quadrupole moment Q of −132 mb (Stone, IAEA, INDC(NDS)-0833, 2021).", "The isomer shift is against CaSnO₃ or SnO₂, from the density at the nucleus by a straight line that is fitted to the measured shifts of 27 sites. How well it ranks similar crystals hasn't been tested.", "Spin–orbit coupling is left out, which can move the gradients at and beside Sn. In our tests it moved some heavy elements' by next to nothing, and Bi's in Bi₂Se₃ by over half."], "values": {"sites": {"Sn": {"isomer_shift_mm_per_s": 2.01, "quadrupole_splitting_mm_per_s": 1.05, "Vzz_1e21_V_per_m2": -12.7, "asymmetry": 0, "Vzz_axis": "along c"}}}, "structure": {"cell": {"a": 4.669, "c": 10.89}, "sites": [["Ba", "2g", 0, 0.5, 0.2549], ["Ag", "1a", 0, 0, 0], ["Ag", "2g", 0, 0.5, 0.6175], ["Zn", "1c", 0.5, 0.5, 0.5], ["Zn", "1d", 0, 0, 0.5], ["Zn", "2g", 0, 0.5, 0.8636], ["Sn", "1b", 0.5, 0.5, 0]], "relaxed_in": "r²SCAN", "starting_structure": "a calculated one from the Alexandria database"}, "ground_state": {"method": "r²SCAN", "program": "dft", "energy_above_hull_meV_per_atom": 87, "magnetic_order": "none"}, "notes_on_the_results": {"notes": ["By Löwdin's projections, Sn's valence shell holds 1.59 s and 3.52 p electrons, of which the p orbital along the axis of Vzz holds 1.20 electrons, and the two across it 1.16 each on average. These counts move charge from anions to cations, so they compare only between sites with like neighbours, and to about 0.03 electron. In our tests an imbalance of under 0.2 electron followed the gradient poorly. In a few test crystals an s electron was worth about +3.6 mm/s of shift, and a p electron −0.4."]}, "run_times": {"this_property": ["r²SCAN single point with electric field gradients (10 atoms, 1,620 k-points): 32 s on 16 vCPUs (AMD EPYC).", "r²SCAN single point with electric field gradients (10 atoms, 768 k-points): 54 s on 4 vCPUs (AMD EPYC).", "r²SCAN single point (10 atoms, 384 k-points): 44 s on 4 vCPUs (AMD EPYC).", "Together these used 15 vCPU-minutes."]}}